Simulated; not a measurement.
{"fragment": "CH3CH(CH3)NCHCNC(CH3)CH3", "formula": "C8H14N2", "face": "Ni(111)", "about": "Part of a network of reactions for the thermal atomic layer deposition of Ni on itself. The slab was cut from the crystal at rev-vdW-DF2's lattice (a = 3.497 Å), and is 6.1 Å thick, with its lowest 50% of atoms held. It's a magnet in rev-vdW-DF2, with up to 0.7 μB on an atom, and the learned potentials that proposed its structures take no spin. In rev-vdW-DF2's tests of this slab with Cl, CO and an adatom, a finer k-mesh than the energies' moved an energy of adsorption by up to 0.01 eV (0.8%), a wider cell (where the site was the same) by 0.007 eV (0.4%), and more held layers by 0.01 eV (0.6%), where the percentages are of those energies' mean size. r²SCAN+rVV10 makes the clean slab a stronger magnet than rev-vdW-DF2 does (0.81 μB an atom against 0.65), and can stand apart on it: counted from CH₄ and H₂, it puts a C atom 0.48 eV higher, against at most 0.13 on the pure metals without spin.", "method": "Plane-wave PAW DFT. rev-vdW-DF2 made the structures and vibrations, from starts that learned potentials proposed, and r²SCAN+rVV10, optB88-vdW and RPBE are single points on those structures. optB88-vdW is close kin to rev-vdW-DF2, so their agreement shows little, and RPBE has no dispersion, so it binds large fragments too weakly. A star marks what is adsorbed. Each fragment is alone in its cell on a clean face, where a film that grows is crowded and rough. Energies are electronic, with no zero-point energy unless they say so. The slab is Ni100, with its lowest 50 atoms held, in a cell of 1.32 nm² by 25 Å, with a dipole correction. Its k-mesh is 2×2 shifted for structures and 2×2 shifted for energies, which are extrapolated from a Gaussian smearing of 0.2 eV. Each energy had a search for lower electronic states. rev-vdW-DF2's also tested for a magnet, and the other methods have spin only where it found one. Free molecules and solids were relaxed in rev-vdW-DF2 too, in cells and meshes of their own, and each method has one cutoff for them and the slab. Atoms count as bonded within 1.22 times the sum of their covalent radii plus 0.1 Å, and hollows of different stacking aren't told apart. Wavenumbers are with the slab held still, so by the reduced mass the stretch of a bond to one of its atoms is too low, by up to about half where that atom is much the lighter.", "search": "The learned potential PET-MAD relaxed 112 starts, which were made by docking it at random sites. It then tried 96 changes to the lowest. Another learned potential relaxed 144 more starts. DFT relaxed 4 of the proposed structures.", "known_errors": ["Against 9 binding energies of H, O and small molecules on Ru, Rh and Ir, derived from measurements, the mean absolute error was 0.33 eV (29% of the mean size) in rev-vdW-DF2, 0.49 (43%) in r²SCAN+rVV10, 0.33 (29%) in optB88-vdW and 0.29 (25%) in RPBE. In rev-vdW-DF2, all of them were too strong. RPBE's error is mostly that of NH₃ and two alkanes, which it binds too weakly or not at all. In rev-vdW-DF2, 7 differences between them of over 0.2 eV (0.61 on average) were 25% off, and 100% had the right sign. So rev-vdW-DF2 missed our pass mark (0.2 eV and 25%, with differences under 50% off and 85% right in sign). Trends between faces are barely tested. No measured case had a halogen, a precursor or a large ligand, or was on Mo or a compound.", "A random 75 early fragments were searched again, about three times as hard and from another seed. In rev-vdW-DF2 that found a state over 0.1 eV lower (3% of a mean formation energy) in 6 of them, by at most 0.8 eV. The larger ones among them had had about 50 to 65 starts on PET-MAD, where later ones have 112."], "first_starts_that_became_something_else_on_PET-MAD": {"CH3CH(CH3)NCHCC(CH3)2N*": 1, "cyclo[C(CH3)2N(CH(CH3)2)CHCN]*": 1}, "formation_energy_eV": {"reaction": "8 CH4(g) + 2 NH3(g) → CH3CH(CH3)NCHCNC(CH3)CH3* + 12 H2(g)", "rev-vdW-DF2": 6.32, "r²SCAN+rVV10": 7.09, "optB88-vdW": 6.21, "RPBE": 9.87, "range": "3.66 eV, 50% of their mean size (0.88 eV without RPBE)", "signs": "agree"}, "in_rev-vdW-DF2": {"bonded": "N to 1 Ni; C to 2 Ni; C to 1 Ni; N to 2 Ni", "bonds_to_the_slab_Å": {"N10–Ni(s)": [1.91], "C11–Ni(s)": [1.89, 2.0], "C12–Ni(s)": [2.08], "N14–Ni(s)": [1.94, 1.98]}, "own_bonds_Å": {"C1–C5": 1.5, "C5–C6": 1.49, "C5–N10": 1.3, "N10–C11": 1.41, "C11–C12": 1.43, "C12–N14": 1.41, "N14–C15": 1.5, "C15–C17": 1.53, "C15–C21": 1.53}, "bader_charge_e": -0.59, "bader_charges_e": {"C1": 0.01, "C5": 0.63, "C6": 0.01, "N10": -1.18, "C11": 0.09, "C12": 0.27, "N14": -0.99, "C15": 0.32, "C17": 0.01, "C21": 0.02}, "work_function_eV": {"clean": 5.34, "with_it": 4.0}, "d_band_centre_of_the_bonded_atoms_when_clean_eV": -1.46, "moment_of_the_cell_μB": {"clean": 64.57, "with_it": 62.94}, "largest_move_of_a_slab_atom_Å": 0.15, "wavenumbers_cm-1": "54 69 79 79 95 99 125 136 170 195 219 228 232 242 276 321 367 391 426 430 450 506 542 591 704 797 817 828 897 907 915 921 938 985 1036 1049 1098 1100 1132 1150 1198 1244 1278 1324 1336 1341 1348 1352 1360 1403 1410 1423 1424 1424 1431 1440 1447 1588 2831 2905 2930 2935 2937 2968 2986 2989 2998 3002 3005 3010 3010 3033", "poses_and_their_eV_above_it_on_the_structures_mesh": [["N to 1 Ni; C to 2 Ni; C to 1 Ni; N to 2 Ni", 0.0], ["N to 1 Ni; C to 2 Ni; C to 1 Ni; N to 2 Ni", 0.12], ["C to 1 Ni (×2); N to 1 Ni; C to 2 Ni; N to 2 Ni", 0.4]], "structure_Å": "C1 0.00 0.00 4.18; H2 0.07 0.94 4.75; H3 -0.30 -0.78 4.90; H4 0.99 -0.25 3.78; C5 -1.01 0.14 3.09; C6 -2.22 0.98 3.33; H7 -2.62 0.80 4.35; H8 -3.00 0.78 2.59; H9 -1.95 2.05 3.27; N10 -0.81 -0.36 1.91; C11 0.30 -1.12 1.48; C12 0.49 -2.45 1.95; H13 -0.16 -2.83 2.75; N14 1.62 -3.20 1.60; C15 2.37 -3.86 2.72; H16 3.18 -4.42 2.23; C17 1.51 -4.86 3.50; H18 1.08 -5.60 2.82; H19 0.70 -4.37 4.06; H20 2.15 -5.38 4.23; C21 2.99 -2.79 3.62; H22 3.66 -3.27 4.36; H23 3.58 -2.08 3.02; H24 2.22 -2.23 4.17; Ni(s) -1.44 -0.16 0.12; Ni(s) -0.22 -2.36 0.00; Ni(s) 1.18 -0.22 0.06; Ni(s) 1.12 -4.43 0.13; Ni(s) 2.46 -2.38 0.06"}, "run_times": ["a search for a fragment's poses with the learned potential PET-MAD (124 atoms): 1,522 s on 16 vCPUs (Intel Xeon).", "relaxations with a learned potential, and not DFT (124 atoms): 41 s on one shared H100.", "rev-vdW-DF2 relaxation of a slab, 5 runs (100 to 124 atoms): 535 to 2,444 s each on 16 vCPUs (AMD EPYC, Intel Xeon).", "rev-vdW-DF2 single point on a slab, with a search for lower electronic states, 3 runs (100 to 124 atoms): 339 to 577 s each on 16 vCPUs (AMD EPYC, Intel Xeon).", "r²SCAN+rVV10 single point on a slab, with a search for lower electronic states, 2 runs (100 to 124 atoms): 732 to 1,229 s each on 16 vCPUs (AMD EPYC, Intel Xeon).", "optB88-vdW single point on a slab, with a search for lower electronic states, 2 runs (100 to 124 atoms): 526 to 1,822 s each on 16 vCPUs (Intel Xeon).", "RPBE single point on a slab, with a search for lower electronic states, 2 runs (100 to 124 atoms): 389 to 501 s each on 16 vCPUs (Intel Xeon).", "rev-vdW-DF2 force constants of an adsorbate by finite differences in the DFT code, 4 runs (124 atoms): 1,576 to 3,151 s each on 16 vCPUs (AMD EPYC, Intel Xeon)."]}